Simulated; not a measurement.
{"formula": "Ti17Al12", "space_group": "I-43m", "property": "Bader charges", "method": {"name": "r²SCAN, with Bader's analysis of the density", "program": "our DFT code", "known_error": "In our tests on over 100 crystals, our DFT code's and VASP's mean charges of an element differed by 0.01 e in the median, and by about 0.3 e at most, in perchlorates, where our DFT code's match a calculation with all the electrons."}, "notes": ["Sites are numbered by element in the order of the structure's list, and are given only where an element's atoms differ by 0.05 e or more.", "A Bader charge is not an oxidation state: in a salt it's usually smaller, and in an alloy it also counts how the atoms share the space.", "Our own script averages the atoms' charges, and gives any maximum of the density on a bond between two like atoms of a non-metal or metalloid to those atoms.", "Electrons between the atoms, as in an electride, count as an atom's unless the density has a maximum there.", "The remaining notes are on the crystal's structure and ground state.", "r²SCAN can give a metal moments that are too large, or that the real one lacks, and can choose the wrong order."], "values": {"mean_charges_e": {"Ti": 0.7, "Al": -0.99}, "charges_of_unlike_sites_e": {"Ti1": 0.89, "Ti2": 0.76, "Ti3": 0.66}, "mean_basin_volumes_Å3": {"Ti": 14.0, "Al": 20.3}}, "structure": {"cell": {"a": 9.875}, "sites": [["Ti", "2a", 0, 0, 0], ["Ti", "8c", 0.1772, 0.1772, 0.1772], ["Ti", "24g", 0.1375, 0.1375, 0.4534], ["Al", "24g", 0.0919, 0.0919, 0.7175]], "relaxed_in": "r²SCAN", "starting_structure": "a calculated one from the Open Quantum Materials Database"}, "ground_state": {"method": "r²SCAN", "program": "our DFT code", "energy_above_hull_meV_per_atom": 23, "magnetic_order": "antiferromagnetic"}, "run_times": {"this_property": ["Our DFT code, r²SCAN single point with Bader charges (58 atoms, 5×5×5 k-mesh, spin-polarised): 6.3 min on 16 vCPUs (Intel Xeon)."]}}